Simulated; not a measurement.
{"formula": "BiGaRuO6", "space_group": "P4_2nm", "property": "magnetic ground state among collinear orders", "method": {"name": "r²SCAN", "program": "dft", "known_error": "On insulators without a U in our tests, it told rightly whether a magnet has a net moment or is an antiferromagnet in 124 of 135, missed measured ordered moments by 0.4 μB on average, and gave an order to 9 of 22 that really have none. Its competing phases and elements may have used any of our builds. Put on one zero, their energies agreed within 0.13 meV per atom in nine of ten, but about one magnetic run in fifty ended in another state."}, "notes": ["The moments are spins alone, and a site's is that within a sphere whose radius is about 0.4 of its atom's shortest bond. That holds only a third to three quarters of a 4d or 5d ion's spin.", "A label such as O1 counts that element's sites, in the structure's order.", "The values with spin–orbit coupling rest on a further run, with no atom moved and the spins started along c. All the others leave it out.", "The magnetic orders were compared without spin–orbit coupling, which is strong on Ru, and can change which is lowest."], "caution": "Some of these results are doubtful; see the notes after them.", "structure": {"cell": {"a": 4.68, "c": 9.48}, "sites": [["Bi", "2a", 0, 0, 0], ["Ga", "2a", 0, 0, 0.3314], ["Ru", "2a", 0, 0, 0.6664], ["O", "4c", 0.1785, 0.1785, 0.498], ["O", "4c", 0.1974, 0.1974, 0.8185], ["O", "4c", 0.2023, 0.2023, 0.1757]], "relaxed_in": "r²SCAN", "starting_structure": "a calculated one from the Alexandria database"}, "values": {"magnetic_order": "antiferromagnetic", "kind_of_order_is_decided_in_this_method": true, "net_moment_μB_per_formula_unit": 0.0, "site_moments_μB": {"Ru": [1.15, -1.15], "O1": [0.07, -0.07], "O2": [0.08, -0.08], "O3": [0.06, -0.06]}, "with_spin_orbit": {"sizes_of_spin_moments_μB": {"Ru": 1.14}}, "without_it_on_the_same_k_points": {"sizes_of_spin_moments_μB": {"Ru": 1.15}}, "list_of_orders": [{"order": "the ground state's order (spins opposed in all of the Ru–Ru pairs at 4.68 Å and half at 5.78 Å)", "energy_meV_per_magnetic_atom": -15.3}, {"order": "spins opposed in half of the Ru–Ru pairs at 4.68 Å and half at 5.78 Å", "energy_meV_per_magnetic_atom": -7.1}, {"order": "parallel spins", "energy_meV_per_magnetic_atom": 0}, {"order": "spins opposed in none of the Ru–Ru pairs at 4.68 Å and half at 5.78 Å", "energy_meV_per_magnetic_atom": 2.4}]}, "ground_state": {"method": "r²SCAN", "program": "dft", "energy_above_hull_meV_per_atom": 42}, "notes_on_the_results": {"notes": ["By their coarse meshes of k-points, the list's energies can be several meV off.", "Spins are opposed in all of the Ru–Ru pairs at 4.68 Å and in half at 5.78 Å. The spins form (111) layers 1.6 Å apart, two up and two down.", "This is the lowest state found from eight collinear starts. The list's distances and energies, per Ru, are from rougher runs with fewer k-points, on the structure relaxed from parallel spins. With the full k-points, and relaxed only where that promised a gain, this state lies 15.9 meV per Ru below parallel spins. Relaxing this order promised next to no gain, so its structure is the one to which the parallel start relaxed. The list leaves out further states, from −7.4 up.", "The ground state's band edges weren't searched for again with spin–orbit coupling, so its gap with that may be too wide.", "Without a U, the gap in r²SCAN of a compound with moments on an open d shell can be several times too narrow."]}}